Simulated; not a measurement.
{"film": "amorphous In–Ga–Zn oxide (In:Ga:Zn = 2:1:2)", "defect": "one H in an oxygen vacancy", "method": "Plane-wave PAW DFT in VASP 6.6.1, with the potentials In_d, Ga_d_GW, Zn, O and H, at 450 eV, in a periodic amorphous cell of about 72 metal atoms, made self-consistent at the one k-point (¼, ¼, ¼). Each run begins with a rough one in PBEsol, which in a charged cell gives a BRMIX warning, as it starts from neutral atoms. Every run is a single point at a structure that r²SCAN relaxed in our DFT code, in a cell that a learned potential had quenched. A defect's structure is a minimum from a search about one site. It needn't be the lowest there, nor its charge the stable one. The cell has one defect for about 100 O, and a uniform background cancels any charge. Its O are matched to the perfect film's by the least movement, which also names any vacant site, and a distance from the defect is from the nearest of that site and its H. r²SCAN and LAK are meta-GGAs, and HSE06 is a screened hybrid. A shift is a core electron's binding energy, as XPS sees it, less its element's mean in the perfect cell. An initial-state shift has no hole, and is that of the depth of r²SCAN's 1s level, for the metals too. A shift with the hole comes from the cost in total energy of taking an electron from one atom's O 1s, In 3d, Ga 2p or Zn 2p shell and out of the cell, while the valence electrons relax, without spin, and the atoms and the other core electrons are held. That cost less the 1s level's depth is set against its mean over eight O, or two atoms of that metal, drawn at random from the perfect cell, and the difference is added to the initial-state shift. A defect's cell is aligned with the perfect one on the levels of the half of the atoms that lie furthest from the defect. The atoms described are any hydroxyl's O, the nearest metal to any H on metal and, where electrons are trapped, the nearby metal or pair of metals whose spheres gain most s electrons in r²SCAN. Beside an H, those must also match the metals that hold the electrons in our DFT code. If that leaves no O or no metal, the most changed one is added, which is that within 4 Å whose 1s level the defect moves most, up or down. In, Ga and Zn count as bonded to O within 2.65, 2.35 and 2.5 Å, and to H within 2.45, 2.2 and 2.25, and H to O within 1.3.", "film's_making": "The film is modelled by 7 cubic, periodic and stoichiometric cells of 161 atoms, with no surface and no hydrogen of their own. A learned potential cooled each from a melt, at 10 K/ps from 1,900 to 700 K, at no pressure. 1 more of this film's cells was dropped for beginning to crystallise. r²SCAN relaxed the cells to zero pressure, though a cube keeps a shear stress of about 1 GPa, and aged them: it put a vacancy (neutral, and +2) or a proton at each O, or a hydride beside each metal atom, relaxed, undid that and relaxed again, and kept any form that was over 0.04 eV lower with no O–O or metal–metal bond. A wider search can still find lower ones. A sputtered or ALD film isn't made so, and its structure may differ.", "known_errors": "An initial-state shift can have the wrong sign beside a defect: in our first 450 or so defects, r²SCAN's hole added 0.4 to 1.0 eV at a hydroxyl, and took 0.3 to 1.0 eV from a metal with trapped electrons, 0.2 ± 0.1 from a hydride's metal and 0.1 ± 0.2 from an O beside a vacancy. Beside a charged defect that was alone, with no free carriers, the shifts would be roughly 0.2 eV higher for each positive charge and lower for each negative one, which can be 100% of them, and that isn't added. The few drawn atoms leave the zero of the shifts with a hole unsure by about 0.04 eV, or 8% of a shift of 0.5 eV. In five defects' cells, a cutoff of 600 eV or four k-points moved r²SCAN's shifts by at most 0.01 eV, or 2% of their mean size. Between gases, such shifts were within about 5% of those of PySCF with all electrons, though each metal had only two or three gases. No larger cell was tried, and no second code has repeated a film.", "lab_check": "Against hydroxyls' measured O 1s shifts in eight crystalline hydroxides and oxyhydroxides, r²SCAN's were 14% (0.16 eV) off on average, mostly too small, which passes our bar of 25%. LAK's and HSE06's were 12% off. In amorphous InGaZnO₄, ZnGa₂O₄ and ZnAl₂O₄, seven separations of O 1s from a metal's line, less the same in that metal's own oxide, were 92% (0.23 eV) off in r²SCAN, which misses that bar, though the sources themselves scatter by 0.1 to 0.3 eV. The shifts of metal–metal bonds in GaSe and InSe had the right sign and were 33% too small, but are too few for a test. No shift at a vacancy or a hydride was checked.", "series": "XPS shifts: single H atoms in oxygen vacancies in amorphous In–Ga–Zn oxide (In:Ga:Zn = 2:1:2)", "cell": {"name": "cell 6, site 87", "atoms_with_no_defect": "In28 Ga14 Zn28 O91", "side_Å": 12.82, "film's_density_g/cm³": 6.03}, "charge": "+1", "hydrogen_is": "H on metal", "metals_about_the_vacant_site_in_the_perfect_film": "In3Zn", "atoms_within_4_Å_of_the_defect_or_described_below,_by_their_numbers_in_this_cell,_xyz_in_Å": "the vacant site: -0.12 -0.42 -0.18; H 160: 0.00 0.00 0.00; Zn 46: -0.54 1.14 1.02; In 0: 1.39 -0.65 -1.09; O 141: -0.42 -1.65 -1.90; In 12: -2.24 -0.79 -0.73; O 79: 2.13 -1.21 0.97; O 156: -2.39 1.27 0.27; O 93: -2.35 -2.04 0.91; O 89: 0.99 0.80 -2.70; O 152: 0.64 2.64 1.25; O 76: -1.38 0.60 2.77; O 120: -0.65 2.85 -1.45; O 94: -2.13 0.61 -2.56; Ga 35: -0.63 1.71 -2.90; O 88: 3.42 0.57 -0.94; Zn 55: 3.55 0.08 0.98; Zn 69: -0.48 -3.62 -2.03; O 137: 2.73 -2.06 -1.94; In 14: -1.09 -3.65 1.50; In 10: -1.87 -1.36 -3.65", "about_this_form": ["The film doesn't go back once this defect is undone, so its changes include a lasting rearrangement."], "atoms": [{"line": "O 1s of atom 76", "is": "the most changed O within 4 Å", "neighbours_(and_how_many_O_each_metal_has)": "Ga at 1.82 Å (4 O), Zn at 2.02 Å (3 O), In at 2.31 Å (6 O), In at 2.42 Å (6 O)", "from_the_defect_Å": 3.15, "in_the_perfect_film": "Ga at 1.85 Å (5 O), Zn at 1.97 Å (4 O), In at 2.20 Å (6 O), In at 2.58 Å (6 O)", "moved_from_there_Å": 0.28, "initial-state_shift_in_r²SCAN_eV": 0.23, "of_which_the_change_from_the_perfect_film_eV": 0.7, "shift_with_the_hole_eV": {"r²SCAN": 0.25, "LAK": 0.28, "HSE06": 0.24}}, {"line": "Zn 2p of atom 46", "is": "the nearest metal to an H on metal", "neighbours": "O at 1.92, 2.00 and 2.02 Å; H at 1.63 Å; nearest metal In at 3.05 Å", "from_the_defect_Å": 1.63, "in_the_perfect_film": "O at 1.93, 1.97, 2.01 and 2.02 Å; nearest metal In at 2.92 Å", "moved_from_there_Å": 0.16, "initial-state_shift_in_r²SCAN_eV": 0.56, "of_which_the_change_from_the_perfect_film_eV": 0.39, "shift_with_the_hole_eV": {"r²SCAN": 0.23, "LAK": 0.21, "HSE06": 0.22}}], "other_atoms_within_4_Å": {"columns": "the atom (and its neighbours), its distance from the defect in Å, its initial-state shift in r²SCAN, and the change in that from the perfect film, in eV", "rows": ["In 0 (5 O and 1 H, was 5 O) 1.78 0.35 0.13", "O 141 (In3Zn, was In2GaZn) 2.14 -0.07 0.29", "In 12 (6 O) 2.22 0.16 0.47", "O 79 (In2Zn) 2.63 -0.25 -0.09", "O 156 (In3Zn) 2.72 -0.20 0.15", "O 93 (In3) 2.97 -0.46 0.12", "O 89 (In2Ga) 2.98 0.15 -0.13", "O 152 (GaZn2, was InGaZn2) 2.99 0.09 -0.34", "O 120 (In2Ga) 3.26 0.14 0.07", "O 94 (In3Ga) 3.28 0.35 0.21", "Ga 35 (4 O) 3.42 0.07 -0.01", "O 88 (In2Zn2) 3.59 0.12 -0.11", "Zn 55 (4 O) 3.68 -0.17 -0.21", "Zn 69 (4 O) 3.71 0.07 0.02", "O 137 (In3Zn) 3.72 0.27 0.18", "In 14 (5 O, was 6 O) 3.76 0.07 -0.21", "In 10 (6 O) 4.00 -0.09 0.31"]}, "initial-state_shifts_in_r²SCAN_of_the_cell's_90_O": {"mean_change_from_the_perfect_film_of_the_11_within_4_Å_eV": 0.1, "greatest_eV": {"here": 0.58, "at_the_same_sites_in_the_perfect_film": 0.73}, "number_over_+0.8_eV": {"here": 0, "at_the_same_sites_in_the_perfect_film": 0}}, "rough_addition_to_the_shifts_beside_the_defect_if_it_were_alone,_with_no_background_or_free_carriers,_as_a_point_charge_in_the_film's_calculated_static_permittivity_eV": 0.2, "mean_seconds_for_one_hole_on_16_vCPUs,_with_the_last_two_starting_from_r²SCAN's_orbitals": {"the start in PBEsol": 198, "r²SCAN": 316, "LAK": 404, "HSE06": 1909}, "run_times": ["r²SCAN ground state, with core levels and field gradients, in VASP, 2 runs (161 atoms): 430 to 481 s each on 16 vCPUs (AMD EPYC, Intel Xeon).", "single points with a core hole in r²SCAN, then LAK, then HSE06, in VASP, 2 runs (161 atoms): 2,479 to 3,179 s each on 16 vCPUs (AMD EPYC).", "LAK ground state, with core levels and field gradients, in VASP (161 atoms): 465 s on 16 vCPUs (Intel Xeon).", "HSE06 ground state, with core levels and field gradients, in VASP (161 atoms): 2,535 s on 16 vCPUs (AMD EPYC)."]}